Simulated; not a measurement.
{"formula": "CsSnI3", "space_group": "Pnma", "property": "the band gap as a Kohn–Sham gap plus an explicit derivative discontinuity", "method": {"name": "the GLLB-SC potential, starting from the crystal as relaxed in r²SCAN+rVV10", "program": "GPAW 26.7.0", "run_in": "GLLB-SC", "in_general": "Kuisma and colleagues' potential (2010) models exact exchange, and jumps when an electron is added. It runs self-consistently on the ground state's structure, in any antiferromagnetic order, without spin–orbit coupling. Against measured gaps (Tran and Blaha's list, 2017), at measured cells, ours err by 0.35 eV without bias for 29 common s–p semiconductors. They average 0.8 eV too high for 19 wide-gap insulators, and 0.9 too low for four copper(I) compounds. GPAW gives the levels and the discontinuity, and our own scripts find the band edges. Any check in JDFTx uses pseudopotentials from an atomic solver of our own, since it can't read GPAW's files.", "caveats": ["Two forms have this group. This is the yellow one, and the black perovskite is calculated apart."]}, "values": {"band_gap_in_GLLB-SC_in_eV": 3.3, "excess_of_the_least_direct_gap_over_the_band_gap_in_GLLB-SC_in_eV": 0.07}, "structure": {"cell": {"a": 10.393, "b": 4.711, "c": 17.707}, "sites": [["Cs", "4c", 0.0856, 0.25, 0.1694], ["Sn", "4c", 0.3442, 0.25, 0.9383], ["I", "4c", 0.204, 0.25, 0.791], ["I", "4c", 0.3349, 0.25, 0.4993], ["I", "4c", 0.4678, 0.25, 0.1183]], "relaxed_in": "r²SCAN+rVV10", "starting_structure": "a measured one from the Crystallography Open Database"}, "notes_on_the_results": {"notes": ["Band gap in GLLB-SC, by GPAW, on the structure that r²SCAN+rVV10 gave: 3.30 eV, indirect, from a point near k = (0, 0.17, 0) to a point near k = (0.44, 0, 0). The least direct gap is 3.37 eV, at a point near k = (0.38, 0, 0). Here k is in the reciprocal axes of the conventional cell.", "The Kohn–Sham levels lie 2.30 eV apart, and the derivative discontinuity raises the empty ones by 1.00 eV.", "Band gap in r²SCAN+rVV10 itself, by our DFT code in the ground state: 2.30 eV, indirect, from a point near k = (0, 0.17, 0) to a point near k = (0.46, 0, 0)."]}, "run_times": {"this_calculation": ["GPAW, GLLB-SC ground state and band-edge search (20 atoms, 12 k-points): 20 min on 16 vCPUs (AMD EPYC)."]}}